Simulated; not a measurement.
{"formula": "K2ZrSi3O9", "space_group": "P6_3/m", "property": "Seebeck coefficient against doping and temperature", "of": {"carriers": "electrons"}, "method": {"name": "Boltzmann equation at a constant relaxation time, on HSE06's bands with spin–orbit coupling, as our own script fitted them to its levels and r²SCAN's", "program": "The DFT code and BoltzTraP2 26.3.1", "known_error": "In our only tests with gaps over 1 eV in r²SCAN, on three oxides and TiCoSb, whose gaps reach 2.2 eV, it fell short of all 14 measured coefficients, typically by a third. Our checks add no k-points between the lines that a note describes, so a value can occasionally be off by several times what they show, above all where many bands cross near an edge, as in a supercell."}, "notes": ["Each mass is that of one parabolic band with as many electrons and the same conductivity or Seebeck coefficient.", "The values without an axis are for grains of all orientations side by side.", "While one sign of carrier conducts, the coefficient depends on how the relaxation time changes with energy, and not on its length. The second set of values has scattering in proportion to the density of states, which in doped crystals missed measurements by more, nearly always falling short, and sometimes had the wrong sign.", "Doping only moves the Fermi level in the static crystal's bands, which is crude at 10²¹ per cm³. Phonon drag and polarons are left out, and whether the crystal can be so doped or so heated isn't calculated.", "The remaining notes are on the crystal's structure and ground state.", "The gap in r²SCAN is typically 20 to 30% too narrow, by our tests."], "values": {"net_doping_per_cm3": [1e+18, 1e+19, 1e+20, 1e+21], "seebeck_coefficient_microvolt_per_K": {"300 K": [-413, -225, -73, -45], "600 K": [-514, -319, -146, -85], "900 K": [-609, -412, -232, -124]}, "seebeck_coefficient_with_scattering_by_density_of_states_microvolt_per_K": {"300 K": [-359, -179, -58, 127], "600 K": [-464, -271, -99, 60], "900 K": [-540, -343, -157, 7]}, "seebeck_coefficient_by_axis_microvolt_per_K": {"a": {"300 K": [-414, -227, -73, 9], "600 K": [-509, -313, -132, -23], "900 K": [-585, -388, -202, -68]}, "c": {"300 K": [-411, -221, -73, -96], "600 K": [-525, -331, -174, -144], "900 K": [-652, -456, -282, -176]}}, "conductivity_over_relaxation_time_1e18_per_ohm_m_s": {"300 K": [0.053, 0.52, 5.6, 19], "600 K": [0.049, 0.49, 4.4, 17], "900 K": [0.031, 0.31, 2.7, 14]}, "conductivity_over_relaxation_time_by_axis_1e18_per_ohm_m_s": {"a": {"300 K": [0.054, 0.53, 5.9, 13], "600 K": [0.05, 0.5, 4.5, 12], "900 K": [0.03, 0.29, 2.5, 9.8]}, "c": {"300 K": [0.051, 0.5, 5.0, 29], "600 K": [0.047, 0.47, 4.3, 25], "900 K": [0.034, 0.33, 3.1, 21]}}, "fermi_level_above_the_conduction_band_bottom_eV": {"300 K": [-0.06, 0.01, 0.14, 0.34], "600 K": [-0.17, -0.05, 0.11, 0.3], "900 K": [-0.35, -0.17, 0.02, 0.24]}, "conductivity_mass_in_electron_masses": {"300 K": [0.53, 0.54, 0.5, 1.5], "600 K": [0.57, 0.58, 0.64, 1.7], "900 K": [0.91, 0.92, 1.0, 2.1]}, "seebeck_mass_in_electron_masses": {"300 K": [0.53, 0.55, 0.55, 1.5], "600 K": [0.59, 0.59, 0.63, 1.5], "900 K": [0.82, 0.82, 0.91, 1.6]}, "highest_power_factor_over_relaxation_time_1e10_W_per_m_K2_s": {"300 K": 3.8, "600 K": 12, "900 K": 21}, "doping_at_that_power_factor_per_cm3": {"300 K": 1e+21, "600 K": 1e+21, "900 K": 1e+21}, "seebeck_coefficient_at_that_power_factor_microvolt_per_K": {"300 K": -45, "600 K": -85, "900 K": -124}, "with_a_coefficient_of_at_least_100_microvolt_per_K": {"highest_power_factor_over_relaxation_time_1e10_W_per_m_K2_s": {"300 K": 3.5, "600 K": 9.3}, "doping_at_that_power_factor_per_cm3": {"300 K": 5e+19, "600 K": 1e+20}, "seebeck_coefficient_at_that_power_factor_microvolt_per_K": {"300 K": -115, "600 K": -139}}, "gap_of_these_bands_eV": 6.68}, "structure": {"cell": {"a": 6.927, "c": 10.242}, "sites": [["K", "4f", "1/3", "2/3", 0.0547], ["Zr", "2b", 0, 0, 0], ["Si", "6h", 0.3859, 0.1241, 0.25], ["O", "6h", 0.4841, 0.3949, 0.25], ["O", "12i", 0.0161, 0.7611, 0.6167]], "relaxed_in": "r²SCAN", "starting_structure": "a measured one from the Crystallography Open Database"}, "ground_state": {"method": "r²SCAN", "program": "dft", "energy_above_hull_meV_per_atom": 0, "magnetic_order": "none"}, "notes_on_the_results": {"notes": ["The bands are r²SCAN's, corrected by a fit to HSE06's own levels at 40 k-points. Near the edges the fit misses a point that is left out of it by about 9 meV, on average.", "The bands have a gap of 6.68 eV, against a gap of 5.63 eV in r²SCAN with spin–orbit coupling.", "Within 0.3 eV of their bottom, the conduction bands have minima at Γ (one valley).", "The sums count the calculated bands' states within 1.2 eV of the band edges, with BoltzTraP2's limit on the Fermi function's argument (fd._FD_XMAX) set to 60. For the second set, our script finds the mean squared velocity at each energy in bins of 0.005 meV, on up to eight randomly shifted k-meshes.", "BoltzTraP2 interpolated the bands from 117 k-points that symmetry leaves distinct, and misses further points near the edges by about 5 meV. The crystal's lattice planes lie up to 10.2 Å apart, so each k-point near a band edge was put on a line of 16 across the zone, at right angles to those planes. As a check, the sums were repeated with lines of half as many, and with a Fourier series that is smoother from one line to the next, each time with other random shifts. That changes the given tables of Seebeck coefficients and conductivities by 4% or less, with a coefficient's size taken as at least 86 μV/K and at most 500.", "The highest power factor is sought among the dopings of 10¹⁷ to 10²¹ per cm³ that give the coefficient the carriers' own sign, and leave the Fermi level within 0.5 eV of the gap. At 300, 600 and 900 K it is still rising at one of those limits. At 300 and 600 K its coefficient is under 100 μV/K in size, so the carriers' own conduction of heat would leave a poor thermoelectric."]}, "run_times": {"this_property": ["r²SCAN+SOC single point with band energies, 4 runs (30 atoms, 48 k-points): from 14 s (bands at 6 k-points) to 78 s (bands at 39 k-points) on 16 vCPUs, summing to 2.9 min.", "Gaussian-process model of a hybrid's correction to the bands, 4 runs: 1 to 2 s each on 4 vCPUs (AMD EPYC), summing to 6 s.", "HSE06+SOC single point with band energies, 7 runs (30 atoms, 18 k-points, light settings): from 75 s (bands at 4 k-points) to 3.3 min (bands at 5 k-points) on 32 vCPUs, summing to 17 min.", "r²SCAN+SOC single point with band energies, 2 runs (30 atoms, 48 k-points): 1.8 min (bands at 42 k-points) and 3.2 min (bands at 41 k-points) on 16 vCPUs (Intel Xeon).", "BoltzTraP2, band interpolation and Boltzmann transport, 3 runs (30 atoms): from 34 s to 83 s (both of those: 25 bands, 117 irreducible k-points) on 4 vCPUs, summing to 2.9 min.", "BoltzTraP2, band interpolation and search for valleys (30 atoms, 25 bands, 40 irreducible k-points): 3 s on 4 vCPUs (Intel Xeon).", "Together these used 11 vCPU-hours."]}}